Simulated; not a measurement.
{"material": "amorphous Hf₀.₆La₀.₄O₁.₃₁N₀.₃₃ on GaN", "family": "amorphous insulators on GaN and silicon carbide", "design": {"channel": "GaN", "host": "Hf", "guest": "La", "share": 0.4, "nitrogen": 0.2}, "what": "one cell of amorphous Hf₀.₆La₀.₄O₁.₃₁N₀.₃₃", "formula": "Hf23La15N13O49", "method": "Quenched from the melt with the learned potential PET-MAD, which also gave the vibrations, and relaxed with its cell in r²SCAN (our DFT code). The gap with vibrations is from one snapshot, so its difference from the gap at rest is noisy. A gap is at Γ. It passes over one filled level for every 20 anions, and up to as many empty ones that are spread over fewer than ten atoms. The optical permittivity is from r²SCAN in VASP.", "check_against_measurements": {"summary": "Barriers for holes were compared with 18 photoemission values from three groups, mostly of simple oxides on GaN. A change of insulator within one group's values was 0.63 eV off, against 1.03 eV for predicting no change, but among the metal oxides alone it was hardly better than predicting no change. Barriers for electrons failed the same check (1.6 eV off, no better than no change), and oxynitrides, the interface's own dipole and the other properties are unchecked.", "properties": {"barrier for holes": {"bar": "missed, with an error in a change of 0.63 eV, where 0.5 was allowed and predicting no change gives 1.03", "least_change_taken_as_resolved": "0.65 eV"}}, "failed": {"barrier for electrons": "an error in a change of 1.63 eV, against a bar of 0.50 and 1.60 for predicting no change"}}, "known_limit": "Against 12 measured cases on GaN and SiC, ten of this method's conduction edges were within about 0.8 eV, as often high as low. MgO's was about 3 eV too low, and that of an oxide of Al and Ti 1.5 eV too high. So a change in the barrier for electrons between insulators was no better than predicting none.", "caveats": ["By our own rule, a cell is partly crystallised if its cations' strongest Bragg peak is over half a perfect crystal's. Glassy ones have 0.15 to 0.4 of it, and some lie between.", "The hybrid's gaps of these glasses can miss those of real films by about 2 eV either way. Silica's is 9.9 eV against a measured 8.9 (Afanas'ev and Stesmans, 2000), and MgO's barriers on GaN are 2.3 eV for holes and 0.1 for electrons, against a measured 1.2 and 2.8 (Supardan and colleagues, 2019)."], "quench_ps": 13.8, "partly_crystallised": false, "density_g_cm3": 7.836, "optical_permittivity_zz": 4.655, "gap_ev": {"r2scan": 3.262, "hse06": 4.079, "dielectric_dependent_pbe0": 4.539, "dielectric_dependent_pbe0_with_vibrations": 4.266}, "cations": {"Hf": {"anions_around": 5.87, "median_bond_angstrom": 2.107}, "La": {"anions_around": 6.867, "median_bond_angstrom": 2.493}}, "largest_force_left_ev_angstrom": 0.042, "structure_from_learned_potential": {"lattice_angstrom": [[11.555, 0.0, 0.0], [0.0, 11.555, 0.0], [0.0, 0.0, 11.555]], "sites_fractional": [["O", 0.9197, 0.5571, 0.0966], ["La", 0.6432, 0.8291, 0.2865], ["N", 0.1881, 0.5583, 0.6242], ["O", 0.9874, 0.8703, 0.1133], ["Hf", 0.0281, 0.8597, 0.3133], ["La", 0.6567, 0.3627, 0.3697], ["N", 0.3658, 0.3727, 0.2399], ["Hf", 0.2744, 0.2425, 0.8663], ["O", 0.7206, 0.881, 0.5872], ["O", 0.0069, 0.6954, 0.2508], ["Hf", 0.8449, 0.6106, 0.2629], ["N", 0.5247, 0.5683, 0.989], ["O", 0.5388, 0.4805, 0.5244], ["O", 0.2315, 0.8639, 0.3183], ["N", 0.3963, 0.57, 0.7489], ["Hf", 0.2955, 0.9684, 0.9102], ["Hf", 0.1003, 0.0757, 0.7453], ["Hf", 0.4984, 0.0909, 0.3861], ["N", 0.1097, 0.1723, 0.892], ["Hf", 0.3809, 0.5544, 0.5667], ["O", 0.1904, 0.2039, 0.6435], ["O", 0.431, 0.0842, 0.2161], ["La", 0.0859, 0.6802, 0.0518], ["Hf", 0.1577, 0.3769, 0.6144], ["N", 0.5552, 0.2939, 0.0445], ["O", 0.3616, 0.124, 0.9716], ["O", 0.1397, 0.9249, 0.8325], ["O", 0.0507, 0.3797, 0.247], ["O", 0.1725, 0.3911, 0.7975], ["La", 0.9629, 0.3424, 0.8492], ["La", 0.6677, 0.5515, 0.6597], ["N", 0.2942, 0.1275, 0.4043], ["Hf", 0.9081, 0.3752, 0.1423], ["N", 0.6572, 0.1399, 0.3311], ["N", 0.3184, 0.3613, 0.9978], ["N", 0.8293, 0.7677, 0.9039], ["O", 0.2292, 0.9561, 0.0752], ["O", 0.0795, 0.6615, 0.828], ["O", 0.1938, 0.5517, 0.1659], ["La", 0.714, 0.1681, 0.056], ["Hf", 0.4557, 0.6809, 0.8704], ["Hf", 0.2908, 0.0597, 0.5713], ["Hf", 0.404, 0.2363, 0.1126], ["O", 0.9345, 0.1175, 0.7193], ["O", 0.8384, 0.6491, 0.6201], ["O", 0.0336, 0.7668, 0.4673], ["La", 0.5464, 0.2656, 0.6454], ["O", 0.4207, 0.2972, 0.7902], ["Hf", 0.8286, 0.8653, 0.0522], ["La", 0.1435, 0.8007, 0.6358], ["O", 0.2838, 0.6514, 0.9494], ["O", 0.8393, 0.0215, 0.9595], ["O", 0.0476, 0.3772, 0.0245], ["O", 0.0768, 0.025, 0.2713], ["O", 0.4135, 0.8568, 0.8574], ["O", 0.3003, 0.0675, 0.7605], ["O", 0.4626, 0.7324, 0.2583], ["La", 0.3949, 0.5688, 0.1553], ["Hf", 0.2254, 0.5566, 0.8021], ["O", 0.8201, 0.3327, 0.9946], ["O", 0.3382, 0.3789, 0.5622], ["O", 0.4993, 0.9151, 0.4035], ["Hf", 0.8463, 0.2249, 0.5996], ["O", 0.3213, 0.8823, 0.5589], ["O", 0.161, 0.3619, 0.4381], ["La", 0.058, 0.2099, 0.3538], ["O", 0.1267, 0.9935, 0.5867], ["Hf", 0.3697, 0.7832, 0.3972], ["La", 0.5211, 0.869, 0.6378], ["O", 0.7502, 0.728, 0.1421], ["La", 0.0425, 0.0776, 0.0585], ["O", 0.4703, 0.7098, 0.5348], ["O", 0.5942, 0.717, 0.7681], ["O", 0.7142, 0.1454, 0.6856], ["La", 0.1037, 0.5581, 0.3774], ["O", 0.7527, 0.6949, 0.3915], ["N", 0.8856, 0.1959, 0.1942], ["Hf", 0.8122, 0.0723, 0.3068], ["O", 0.303, 0.6208, 0.4128], ["La", 0.7392, 0.5651, 0.9877], ["O", 0.6259, 0.4115, 0.7988], ["O", 0.856, 0.5256, 0.8243], ["O", 0.7331, 0.975, 0.1621], ["O", 0.7309, 0.3452, 0.5522], ["O", 0.4953, 0.2643, 0.4365], ["Hf", 0.8503, 0.792, 0.5137], ["Hf", 0.2588, 0.0318, 0.236], ["La", 0.8032, 0.968, 0.7607], ["Hf", 0.1871, 0.3701, 0.1296], ["O", 0.9818, 0.3381, 0.6344], ["Hf", 0.9133, 0.683, 0.7779], ["O", 0.8856, 0.1527, 0.4522], ["O", 0.9408, 0.8393, 0.6768], ["N", 0.8665, 0.9058, 0.3636], ["O", 0.9132, 0.5122, 0.3787], ["O", 0.4712, 0.0765, 0.5716], ["Hf", 0.4968, 0.4009, 0.9163], ["O", 0.755, 0.4616, 0.2075], ["Hf", 0.3296, 0.3058, 0.3982], ["N", 0.2041, 0.1944, 0.1716]]}, "structure_after_r2scan": {"lattice_angstrom": [[11.959, -0.241, 0.066], [-0.241, 10.949, 0.011], [0.066, 0.011, 11.585]], "sites_fractional": [["O", 0.9223, 0.5473, 0.092], ["La", 0.6527, 0.8078, 0.3221], ["N", 0.2057, 0.5628, 0.6615], ["O", 0.965, 0.89, 0.1256], ["Hf", 0.0135, 0.8648, 0.3122], ["La", 0.6722, 0.3885, 0.3808], ["N", 0.341, 0.3818, 0.2224], ["Hf", 0.2686, 0.2271, 0.8351], ["O", 0.7178, 0.855, 0.5796], ["O", 0.0062, 0.6956, 0.2431], ["Hf", 0.8498, 0.6069, 0.2507], ["N", 0.5289, 0.5889, 0.9884], ["O", 0.5434, 0.4864, 0.5546], ["O", 0.2626, 0.8508, 0.2982], ["N", 0.4084, 0.5634, 0.7716], ["Hf", 0.2749, 0.961, 0.892], ["Hf", 0.0702, 0.0369, 0.7259], ["Hf", 0.4986, 0.1104, 0.3697], ["N", 0.1349, 0.1014, 0.8776], ["Hf", 0.3862, 0.5557, 0.5919], ["O", 0.1786, 0.1983, 0.6538], ["O", 0.4316, 0.0936, 0.2019], ["La", 0.1, 0.7163, 0.0504], ["Hf", 0.1529, 0.3826, 0.6228], ["N", 0.5431, 0.3094, 0.0317], ["O", 0.3538, 0.1219, 0.957], ["O", 0.1488, 0.875, 0.7925], ["O", 0.0717, 0.3683, 0.2435], ["O", 0.1587, 0.3719, 0.8041], ["La", 0.9569, 0.3624, 0.8556], ["La", 0.6778, 0.5815, 0.67], ["N", 0.2925, 0.1403, 0.3902], ["Hf", 0.9171, 0.3679, 0.1583], ["N", 0.6579, 0.1689, 0.3318], ["N", 0.3094, 0.3855, 0.9698], ["N", 0.8506, 0.7791, 0.9122], ["O", 0.2145, 0.9289, 0.0625], ["O", 0.074, 0.612, 0.8697], ["O", 0.1883, 0.5648, 0.1525], ["La", 0.6909, 0.1759, 0.0771], ["Hf", 0.4664, 0.7041, 0.8703], ["Hf", 0.286, 0.0702, 0.5649], ["Hf", 0.3947, 0.2395, 0.0907], ["O", 0.9232, 0.1231, 0.7399], ["O", 0.8682, 0.6484, 0.6364], ["O", 0.0321, 0.7577, 0.4583], ["La", 0.551, 0.2777, 0.6382], ["O", 0.4219, 0.2918, 0.7798], ["Hf", 0.8127, 0.8692, 0.0632], ["La", 0.1603, 0.775, 0.6089], ["O", 0.2946, 0.6767, 0.9535], ["O", 0.7719, 0.017, 0.9664], ["O", 0.0401, 0.3238, 0.0304], ["O", 0.0987, 0.02, 0.2763], ["O", 0.4132, 0.8759, 0.8406], ["O", 0.3172, 0.0609, 0.7386], ["O", 0.4807, 0.7041, 0.2833], ["La", 0.394, 0.5819, 0.1407], ["Hf", 0.24, 0.5408, 0.8397], ["O", 0.8167, 0.3263, 0.0082], ["O", 0.3337, 0.3769, 0.5662], ["O", 0.5074, 0.9251, 0.3967], ["Hf", 0.841, 0.2277, 0.6106], ["O", 0.3223, 0.8891, 0.5466], ["O", 0.1597, 0.371, 0.4454], ["La", 0.0595, 0.202, 0.3697], ["O", 0.1265, 0.9929, 0.5636], ["Hf", 0.3797, 0.7826, 0.4], ["La", 0.5146, 0.9012, 0.6376], ["O", 0.7473, 0.7184, 0.1521], ["La", 0.0477, 0.0921, 0.0608], ["O", 0.4721, 0.7194, 0.5482], ["O", 0.6046, 0.7588, 0.7771], ["O", 0.7041, 0.1308, 0.6749], ["La", 0.1125, 0.5547, 0.3481], ["O", 0.7758, 0.6647, 0.4049], ["N", 0.8933, 0.1842, 0.2092], ["Hf", 0.8022, 0.0791, 0.319], ["O", 0.2895, 0.6271, 0.444], ["La", 0.7288, 0.5355, 0.999], ["O", 0.6265, 0.4255, 0.7987], ["O", 0.8477, 0.5302, 0.831], ["O", 0.7214, 0.9675, 0.1918], ["O", 0.7415, 0.3606, 0.5674], ["O", 0.4914, 0.297, 0.4094], ["Hf", 0.863, 0.7925, 0.5264], ["Hf", 0.264, 0.0227, 0.2212], ["La", 0.7792, 0.9524, 0.773], ["Hf", 0.1894, 0.3691, 0.1147], ["O", 0.9827, 0.3468, 0.6396], ["Hf", 0.9346, 0.6854, 0.7966], ["O", 0.8829, 0.1576, 0.4639], ["O", 0.9464, 0.8673, 0.6823], ["N", 0.8677, 0.9084, 0.3743], ["O", 0.9104, 0.4636, 0.329], ["O", 0.4653, 0.0977, 0.5499], ["Hf", 0.4868, 0.417, 0.8973], ["O", 0.7407, 0.4585, 0.1997], ["Hf", 0.3284, 0.3232, 0.3907], ["N", 0.2118, 0.184, 0.1402]]}, "run_times": ["r²SCAN and HSE06 on the channel's crystal in our DFT code (4 atoms): 11 s on 16 vCPUs (Intel Xeon).", "melt, quench and vibrations of the glass with PET-MAD, 6 runs (100 atoms): 1,857 to 4,046 s each on 4 vCPUs (AMD EPYC).", "r²SCAN relaxation of the glass in our DFT code, 6 runs (100 atoms): 203 to 809 s each on 16 vCPUs (Intel Xeon).", "levels of the glass in our DFT code, once with HSE06 and twice with dielectric-dependent PBE0, 6 runs (100 atoms): 715 to 841 s each on 16 vCPUs (Intel Xeon).", "melt and quench of the insulator on the channel with PET-MAD, 10 runs (282 atoms): 498 to 2,034 s each on 16 vCPUs (AMD EPYC, Intel Xeon).", "r²SCAN relaxation of the stack in our DFT code, 10 runs (372 atoms): 534 to 1,043 s each on 16 vCPUs (AMD EPYC, Intel Xeon)."]}